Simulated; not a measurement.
{"formula": "Cs3Ag2NpBr9", "space_group": "P-3m1", "property": "relaxed structure and formation energy", "method": {"name": "r²SCAN+rVV10", "program": "dft", "known_error": "On compounds of Pa to Cm in our tests, with or without rVV10, it missed over 50 measured formation enthalpies by 0.07 to 0.08 eV per atom and 147 volumes by 2.2% on average."}, "notes": ["A learned potential took the relaxation's first steps, and DFT finished it. No distortion of lower symmetry was looked for, except any that an order of spins or orbitals brings, so the crystal may be unstable against one.", "The values with spin–orbit coupling rest on a further run, with no atom moved and the spins started along c. All the others leave it out. With Pa to Cm we haven't tested the coupling's effect on the formation energy against measurement, and it can differ much between functionals and between programs.", "The hull is built from a list of measured and predicted phases of these elements, in the same method. Most of those were relaxed by a learned potential and then loosely by DFT, which in a few left the potential's cell as it was.", "In our tests the cohesive energies of 22 transition metals missed by 0.4 eV per atom on average, and a compound carries its elements' errors in proportion.", "In our tests the cohesive energies of Th to Cm missed by up to 1 eV per atom.", "A label such as Cs1 counts that element's sites, in the structure's order.", "The formation energy is relative to bcc Cs, fcc Ag, α-Np and solid Br₂.", "Our list of phases has no other structure of this formula, so none was compared.", "A partly filled 5f shell has several states in r²SCAN, and a calculation can end in one that is up to 0.1 eV per atom above the lowest, with another gap and another ranking of the magnetic orders.", "The moments on neptunium are the spins alone, without the orbital moment, which opposes the spin and is usually as large or larger. The real moments on neptunium, and their order, may be quite different, or they may vanish.", "Neptunium has no stable isotope, so this crystal is radioactive.", "Its gap is called direct or indirect in the zone of the magnetic cell, which is twice as large as the crystal's primitive cell and folds its bands. r²SCAN puts the filled 5f levels of neptunium too high and the empty ones too low, so the real gap may be much wider than r²SCAN's, as it was by 1.5 to 2 eV in our tests of three dioxides.", "r²SCAN+rVV10 can choose the wrong magnetic order, or give one to a crystal that really has none."], "caution": "Some of these results are doubtful; see the notes after them.", "values": {"formation_energy_eV_per_atom": -1.528, "energy_above_hull_meV_per_atom": 29, "cohesive_energy_eV_per_atom": 3.32, "band_gap_eV": 0.5, "gap_is_direct": false, "least_direct_gap_eV": 0.55, "density_g_per_cm3": 5.0, "volume_Å3_per_atom": 34.77, "magnetic_order": "antiferromagnetic", "kind_of_order_is_decided_in_this_method": true, "net_moment_μB_per_formula_unit": 0.0, "formation_energy_with_spin_orbit_eV_per_atom": -1.522, "band_gap_with_spin_orbit_eV": 0.43, "dimensions_of_bonding": 3, "is_polar": false, "nearest_neighbours_Å": {"Ag–Br": 2.7, "Np–Br": 2.77, "Cs–Br": 3.67}, "neighbours": {"Cs1": "12 Br (6 at 3.94 and 6 at 3.99 Å) [CsBr₁₂ cuboctahedron]", "Cs2": "12 Br (3 at 3.67, 6 at 3.96 and 3 at 4.21 Å) [CsBr₁₂ cuboctahedron]", "Ag": "6 Br (3 at 2.70 and 3 at 2.92 Å) [AgBr₆ octahedron, angles 85 to 94°]", "Np": "6 Br at 2.77 Å [NpBr₆ octahedron]", "Br1": "2 Ag at 2.70 Å (180° apart) and 4 Cs (2 at 3.67 and 2 at 3.94 Å)", "Br2": "1 Np at 2.77 Å, 1 Ag at 2.92 Å and 4 Cs (2 at 3.96, 1 at 3.99 and 1 at 4.21 Å)"}, "lowest_mixture_of_other_formulas": [{"formula": "Cs2NpBr6", "space_group": "Fm-3m", "share_of_atoms": 0.6, "formation_energy_eV_per_atom": -1.94, "structure_is_from": "the Materials Project"}, {"formula": "CsAgBr2", "space_group": "Cmcm", "share_of_atoms": 0.267, "formation_energy_eV_per_atom": -1.254, "structure_is_from": "the Materials Project"}, {"formula": "AgBr", "space_group": "Fm-3m", "share_of_atoms": 0.133, "formation_energy_eV_per_atom": -0.436, "structure_is_from": "the Materials Project"}], "energy_above_that_mixture_meV_per_atom": 29}, "structure": {"cell": {"a": 7.878, "c": 9.705}, "sites": [["Cs", "1a", 0, 0, 0], ["Cs", "2d", "1/3", "2/3", 0.297], ["Ag", "2d", "1/3", "2/3", 0.8507], ["Np", "1b", 0, 0, 0.5], ["Br", "3e", 0.5, 0, 0], ["Br", "6i", 0.1666, 0.8334, 0.6626]], "relaxed_in": "r²SCAN+rVV10", "before_relaxation": {"source": "a calculated one from the Alexandria database", "space_group": "P-3m1", "cell": {"a": 8.075, "c": 9.957}, "sites": [["Cs", "1a", 0, 0, 0], ["Cs", "2d", "1/3", "2/3", 0.2919], ["Ag", "2d", "1/3", "2/3", 0.856], ["Np", "1b", 0, 0, 0.5], ["Br", "3e", 0.5, 0, 0], ["Br", "6i", 0.1635, 0.8365, 0.6606]]}}, "notes_on_the_results": {"notes": ["Through its 6 Br, Ag shares corners with 3 Ag (Ag–Br–Ag 180°) and 3 Np. Through its 6 Br, Np shares corners with 6 Ag. That count leaves out Cs.", "Spin–orbit coupling changes the gap by at most a third, and on average narrows the direct gaps by under a third of the least one, so the bands are taken not to be inverted by it. Its band edges weren't searched for again with spin–orbit coupling, so its gap with that may be too wide."]}, "run_times": {"relaxation_and_ground_state": ["The learned potential PET-OMat, first guess at the structure, which DFT may not use (15 atoms): 10 s on 4 vCPUs (AMD EPYC).", "r²SCAN+rVV10 single point, 2 runs (15 atoms, spin-polarised): 91 s (36 k-points, light settings) and 2.0 min (18 k-points) on 4 vCPUs (Intel Xeon).", "r²SCAN+rVV10 single point, 9 runs (spin-polarised): from 47 s (15 atoms, 48 k-points, light settings) to 17 min (30 atoms, 45 k-points) on 16 vCPUs (Intel Xeon), summing to 40 min.", "r²SCAN+rVV10 relaxation, 2 runs (spin-polarised): 2.0 min (15 atoms, 36 k-points, 6 steps) and 7.9 min (30 atoms, 24 k-points, 3 steps) on 16 vCPUs (Intel Xeon).", "r²SCAN+rVV10 relaxation (30 atoms, 24 k-points, spin-polarised, 3 steps): 16 min on 32 vCPUs (Intel Xeon).", "r²SCAN+rVV10 single point with band energies, 3 runs (30 atoms, spin-polarised): from 99 s (16 k-points, bands at 9 k-points) to 5.5 min (45 k-points, bands at 42 k-points) on 16 vCPUs, summing to 11 min.", "r²SCAN+rVV10+SOC single point with band energies (30 atoms, 16 k-points, bands at 9 k-points): 17 min on 16 vCPUs (Intel Xeon).", "Together these used 29 vCPU-hours."]}}